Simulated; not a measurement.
{"formula": "HfZr4Zn3", "space_group": "P4/mmm", "property": "relaxed structure and formation energy", "method": {"name": "r²SCAN", "program": "dft", "known_error": "On alloys and other crystals with few anions or none in our tests, it missed measured formation enthalpies by 0.05 eV per atom and volumes by 1.5% on average. Its competing phases and elements may have used any of our builds. Put on one zero, their energies agreed within 0.13 meV per atom in nine of ten, but about one magnetic run in fifty ended in another state."}, "notes": ["A learned potential took the relaxation's first steps, and DFT finished it. No distortion of lower symmetry was looked for, except any that an order of spins or orbitals brings, so the crystal may be unstable against one.", "The values with spin–orbit coupling rest on a further run, with no atom moved. All the others leave it out.", "The hull is built from a list of measured and predicted phases of these elements, in the same method. Most of those were relaxed by a learned potential and then loosely by DFT, which in a few left the potential's cell as it was.", "In our tests the cohesive energies of 22 transition metals missed by 0.4 eV per atom on average, and a compound carries its elements' errors in proportion.", "The states at the Fermi level are averaged over about 0.1 eV.", "A label such as Zr1 counts that element's sites, in the structure's order.", "The formation energy is relative to hcp Hf, ω-Zr (lower in r²SCAN than its usual form) and hcp Zn.", "Our list of phases has no other structure of this formula, so none was compared."], "values": {"formation_energy_eV_per_atom": -0.224, "energy_above_hull_meV_per_atom": 24, "cohesive_energy_eV_per_atom": 4.42, "band_gap_eV": 0.0, "states_at_fermi_level_per_eV_per_atom": 0.67, "unenhanced_sommerfeld_coefficient_mJ_per_K2_per_mol_of_atoms": 1.58, "density_g_per_cm3": 7.84, "volume_Å3_per_atom": 19.57, "magnetic_order": "none", "formation_energy_with_spin_orbit_eV_per_atom": -0.226, "band_gap_with_spin_orbit_eV": 0.0, "states_at_fermi_level_with_spin_orbit_per_eV_per_atom": 0.68, "dimensions_of_bonding": 3, "is_polar": false, "nearest_neighbours_Å": {"Zr–Zn": 2.87, "Hf–Zr": 3.14}, "neighbours": {"Hf": "8 Zr at 3.14 Å and 4 Hf at 3.29 Å [cuboctahedron]", "Zr1": "4 Zn at 2.91 Å, 4 Hf at 3.14 Å and 5 Zr (4 at 3.29 and 1 at 3.44 Å)", "Zr2": "8 Zn (4 at 2.87 and 4 at 2.88 Å) and 6 Zr (4 at 3.29, 1 at 3.40 and 1 at 3.44 Å)", "Zn1": "8 Zr at 2.88 Å and 4 Zn at 3.29 Å", "Zn2": "8 Zr (4 at 2.87 and 4 at 2.91 Å) and 4 Zn at 3.29 Å"}, "shortest_distances_of_other_pairs_Å": {"Hf–Zn": 3.85}, "lowest_mixture_of_other_formulas": [{"formula": "ZrZn", "space_group": "Pm-3m", "share_of_atoms": 0.7, "formation_energy_eV_per_atom": -0.322, "structure_is_from": "the Materials Project"}, {"formula": "HfZr2", "space_group": "P6/mmm", "share_of_atoms": 0.225, "formation_energy_eV_per_atom": -0.03, "structure_is_from": "OQMD"}, {"formula": "Hf2Zn", "space_group": "I4/mmm", "share_of_atoms": 0.075, "formation_energy_eV_per_atom": -0.202, "structure_is_from": "the Materials Project"}], "energy_above_that_mixture_meV_per_atom": 24}, "structure": {"cell": {"a": 3.287, "c": 14.486}, "sites": [["Hf", "1a", 0, 0, 0], ["Zr", "2h", 0.5, 0.5, 0.1454], ["Zr", "2h", 0.5, 0.5, 0.3825], ["Zn", "1b", 0, 0, 0.5], ["Zn", "2g", 0, 0, 0.2658]], "relaxed_in": "r²SCAN", "before_relaxation": {"source": "a calculated one from the Alexandria database", "space_group": "P4/mmm", "cell": {"a": 3.193, "c": 15.548}, "sites": [["Hf", "1a", 0, 0, 0], ["Zr", "2h", 0.5, 0.5, 0.1415], ["Zr", "2h", 0.5, 0.5, 0.3808], ["Zn", "1b", 0, 0, 0.5], ["Zn", "2g", 0, 0, 0.2633]]}}, "notes_on_the_results": {"notes": ["No lower state came from starting with parallel spins."]}, "run_times": {"relaxation_and_ground_state": ["The learned potential PET-MAD, first guess at the structure, which DFT may not use (8 atoms): 14 s on 4 vCPUs (Intel Xeon).", "r²SCAN single point, 5 runs (8 atoms): from 10 s (256 k-points, light settings) to 18 s (576 k-points) on 4 vCPUs (AMD EPYC), summing to 71 s.", "r²SCAN relaxation (8 atoms, 256 k-points, 7 steps): 26 s on 4 vCPUs (AMD EPYC).", "r²SCAN single point with band energies (8 atoms, 288 k-points, bands at 162 k-points): 10 s on 16 vCPUs (AMD EPYC).", "r²SCAN single point with density of states (8 atoms, 162 k-points, 1,296-point k-mesh for the density of states): 17 s on 4 vCPUs (AMD EPYC).", "r²SCAN+SOC single point with density of states (8 atoms, 162 k-points, 1,296-point k-mesh for the density of states): 25 s on 16 vCPUs (AMD EPYC).", "Together these used 18 vCPU-minutes."]}}